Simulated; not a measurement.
{"formula": "Hf3Ti2In", "space_group": "Cmmm", "property": "Bader charges", "method": {"name": "r²SCAN, with Bader's analysis of the density", "program": "our DFT code", "known_error": "In our tests on over 100 crystals, our DFT code's and VASP's mean charges of an element differed by 0.01 e in the median, and by about 0.3 e at most, in perchlorates, where our DFT code's match a calculation with all the electrons."}, "notes": ["Sites are numbered by element in the order of the structure's list, and are given only where an element's atoms differ by 0.05 e or more.", "A Bader charge is not an oxidation state: in a salt it's usually smaller, and in an alloy it also counts how the atoms share the space.", "Our own script averages the atoms' charges, and gives any maximum of the density on a bond between two like atoms of a non-metal or metalloid to those atoms.", "Electrons between the atoms, as in an electride, count as an atom's unless the density has a maximum there.", "The values leave out spin–orbit coupling.", "The remaining notes are on the crystal's structure and ground state.", "r²SCAN can give a metal moments that are too large, or that the real one lacks, and can choose the wrong order."], "structure": {"cell": {"a": 4.574, "b": 13.833, "c": 3.909}, "sites": [["Hf", "2a", 0, 0, 0], ["Hf", "4i", 0, 0.3292, 0], ["Ti", "4j", 0, 0.1712, 0.5], ["In", "2c", 0.5, 0, 0.5]], "relaxed_in": "r²SCAN", "starting_structure": "a calculated one from the Alexandria database"}, "values": {"mean_charges_e": {"Hf": 0.19, "Ti": 0.44, "In": -1.46}, "charges_of_unlike_sites_e": {"Hf1": 0.4, "Hf2": 0.09}, "mean_basin_volumes_Å3": {"Hf": 21.7, "Ti": 15.7, "In": 27.4}}, "ground_state": {"method": "r²SCAN", "program": "our DFT code", "energy_above_hull_meV_per_atom": 31, "magnetic_order": "antiferromagnetic"}, "run_times": {"this_property": ["Our DFT code, r²SCAN single point with Bader charges (12 atoms, 384 k-points, spin-polarised): 39 s on 16 vCPUs (AMD EPYC)."]}}